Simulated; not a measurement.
{"defect": "P in place of Si", "passivant": "H", "place": "2.1 Å into the Si₀.₇₅Ge₀.₂₅ from interface 1, the upper (001) face of Si₀.₇₅Ge₀.₂₅ under SiO₂", "stack": "HfO₂/SiO₂ on Si₀.₇₅Ge₀.₂₅(001)", "series": ["H beside P on the Si site of Si₀.₇₅Ge₀.₂₅ in a stack of HfO₂/SiO₂ on Si₀.₇₅Ge₀.₂₅(001), by its depth at interface 1, the upper (001) face of Si₀.₇₅Ge₀.₂₅ under SiO₂"], "model": "The clean cell has 289 atoms and is 10.9 × 10.9 Å in the plane. It repeats 16 Å of Si₀.₇₅Ge₀.₂₅, 6 Å of amorphous SiO₂, 10 Å of amorphous HfO₂ and 6 Å of amorphous SiO₂, with no vacuum. The cell is a periodic stack of 16 Å of Si₀.₇₅Ge₀.₂₅(001), at Si's r²SCAN lattice in the plane, and 10 Å of amorphous HfO₂, of about 9.5 g/cm³, with 6 Å of amorphous SiO₂ between them on each side. The alloy is ordered, and its outermost plane on each face is all Si. The channel's two faces have 24 Si–O and 4 Si–H bonds, and 2 Si–Si between their own atoms. The film has just enough oxygen to close every shell. The learned potentials NEP89 and PET-MAD melted the film and cooled it over about 160 ps, with restraints that kept the faces' chosen bonds, the layers and a small dipole, and kept it from crystallising. It was chosen from several such quenches for a clean gap and a weak field in the channel, in r²SCAN, as HfO₂/SiO₂ on Si(001), whose elements were then changed. r²SCAN made and undid 12 defects in it, to let it settle, and relaxed its atoms and its period. A real interface has many local structures, and this is only one model.", "method": "Plane-wave PAW DFT in our DFT code, with waves that fade out about a cutoff of 510 eV and end at 561, the one k-point (¼, ¼, ¼) and 0.01 eV of Gaussian smearing. The meta-GGA r²SCAN and the screened hybrid HSE06 each relaxed all the atoms, at a fixed lattice. The learned potential PET-MAD, which knows no charge, relaxed 50 starts of the bare defect and 86 with the passivant, and proposed their forms. Rough neutral single points, and then the relaxed states' orbitals, suggested which charges could be stable with the Fermi level between about -1.6 and 2.5 eV on HSE06's scale below. No charge past ±4 was tried, nor past ±2 in a cell that differs from the clean one only by an O atom or an added H. r²SCAN relaxed the likeliest forms, and any that were built by rule, with the charge +1, 0 or −1 when bare and +2, +1 or 0 with the passivant. In each charge that the bare defect or the passivated one held, it also relaxed any new form among the lowest two that another learned potential found from those forms and 32 or more distortions. For the bare and the passivated defect that search had two rounds, whose starts and forms are counted together, repeats included. The second had more and other distortions, and handed up to twice as many forms to r²SCAN. HSE06 relaxed the lowest of them, and further starts. Each charge's lowest state was then solved again with a free spin and a search for lower electronic states. A charge counts only if it stays at the defect, and its periodic images are removed by this study's own solution of Komsa and Pasquarello's model for layered dielectrics. The single points are only of the charges that HSE06 holds. So small a cell can't show a shallow level. A layer's band edges are calculated apart, in the same functional on a k-mesh, and lined up by the potential at its inner atoms. They are the bulk material's, and lack a thin layer's confinement, though a monolayer's are those of the lone sheet. A crystal's have r²SCAN's shift from spin–orbit coupling, which nothing else has, and a glass's lie in the tails of its bands. No energy has vibrations or temperature.", "known_errors": "Against 10 measured activation energies of H₂'s reaction with dangling bonds and of the H's loss, with zero-point terms, HSE06 was 0.35 eV off on average (16% of their size). That missed our marks, but beat predicting no change between like cases. The others' mean misses were: HISS 0.36 eV (17%), r²SCAN 0.39 eV (18%). At the Si and Ge of a channel, its barriers counted from H₂ in the gas were on average 0.33 eV too low (21%), and its energies to free an H atom 0.48 eV too high (18%). Some of the measured barriers count from H₂ dissolved in the oxide, which could move that first error by 0.1 eV (6%) either way. Those are all in Si, SiGe, SiC or SiO₂, and no other material's, passivant's or step's energy was checked. r²SCAN's anharmonic X–H stretches were on average 2.6% from 12 measured ones, some of them on free surfaces. That failed our check, as it did no better between like cases than predicting no change. Against 10 measured levels of dangling bonds at Si and SiC under SiO₂, HSE06 was 0.58 eV off on average (28% of the gap). That failed our check, as it did no better between like cases than predicting no change. On Si its +1/0 levels were on average 0.31 eV too low (28%), and its 0/−1 levels 0.13 eV too high (12%). On SiC those of a C adatom over a second-layer C, which may not be the measured centre, were 2.01 eV too high (62%). Against 46 measured levels of main-group defects in bulk crystals, placed in the middle of such stacks' channels, HSE06 gave a value for 43, and was 0.13 eV off on average (7% of the gap). That missed our marks, but beat predicting no change between like cases. Against 24 measured levels of transition metals placed likewise, HSE06 was 0.18 eV off on average (13% of the gap). That passed our check. Against 9 measured levels in insulators, which are less surely assigned, HSE06 gave a value for 7, and was 0.54 eV off on average (8% of the insulator's calculated gap), mostly too low. That missed our marks, but beat predicting no change between like cases. Against 36 measured valence offsets at insulators, HSE06 was 0.73 eV off on average (36% of their size), mostly too low. That missed our marks, but beat predicting no change between like cases. HSE06's isotropic hyperfine couplings were a median of 22% from 9 measured ones. That missed our marks, but beat predicting no change between like cases. This stack's HSE06 barrier for holes from amorphous HfO₂ into amorphous SiO₂, as a mean over its interfaces, is 0.54 eV (53%) under the median of 2 laboratories' measurements. A 4×4 k-mesh moved r²SCAN's formation energies of seven defects by up to 0.03 eV (about 1%) in a stack on Si that is 12 Å wide, and a Si vacancy's by 0.18 eV (about 5%) in one of 11 Å. The search for forms had one round unless the method says two, and it can miss a lower one, above all in a glass. After one round, a harder search put some charge over 0.1 eV lower in r²SCAN in 18 of 70 random defects, by 0.55 eV on average (19% of those formation energies) and up to 1.3. After two, a third round did so in 8 of 50 others, by 0.47 eV on average (23% of those formation energies) and up to 1.0. A state with fewer than two unpaired electrons had our DFT code's light search for lower electronic states, and its standard one lowered none of 180 such states. In 139 defects, VASP's r²SCAN levels on the same structures differed by 0.02 eV on average (0.8% of the first layer's HSE06 gap). In 73 cases drawn at random, a wider search from another seed found a passivated form over 0.1 eV lower in r²SCAN for 21, by up to 3.44 eV (74% of its binding energy). In 69 cases, VASP's r²SCAN binding energy on the same structures differed by 0.03 eV on average (0.5%).", "notes": ["The lone interstitial: In HSE06's charge +1 it brings the new bonds Si39–H290 and Si47–H290. In HSE06's charge −1 it brings the new bond Si52–H290.", "At a level outside the gap of Si₀.₇₅Ge₀.₂₅, one of the two charges would in time give its carrier to those bands. It stays at the defect here, since this thin cell's gap is wider or its own atoms hold it.", "Bare: In HSE06 these atoms have left their sites in the clean stack, by up to 2.0 Å: in charge +1, 0 and −1, P290 and Si84. The energies and levels of such a charge include that rearrangement.", "With the passivant: In r²SCAN the search found a lower electronic state for charge +2, whose energy is given without a relaxation of its own.", "With the passivant: In HSE06 these atoms have left their sites in the clean stack, by up to 3.6 Å: in charge +2 and +1, P290, Si84 and O99; in charge 0, P290 and Si84. The energies and levels of such a charge include that rearrangement.", "With the passivant: In charge +2 it lies 0.9 Å into the Si₀.₇₅Ge₀.₂₅ from interface 1, the upper (001) face of Si₀.₇₅Ge₀.₂₅ under SiO₂.", "With the passivant: In charge +1 it lies 0.9 Å into the Si₀.₇₅Ge₀.₂₅ from interface 1, the upper (001) face of Si₀.₇₅Ge₀.₂₅ under SiO₂."], "conventions": "Edges, levels and orbitals count from each functional's own valence edge of Si₀.₇₅Ge₀.₂₅, where that layer comes nearest to the bare defect, though a lone interstitial inside that layer counts from the edge at its own place. A built-in field makes that edge vary with depth, which moves any energy that changes the charge. A binding energy is what it takes to remove the passivant, and a reaction energy is negative where passivation gives energy off. An energy at an edge or at mid-gap has the Fermi level there in Si₀.₇₅Ge₀.₂₅, and each defect in its lowest held charge. Atoms keep their numbers in the clean stack, added ones follow those, and z runs across the layers. Each near atom is at its periodic image nearest the defect, so a bond may cross the cell's edge. An IAO charge is an atom's charge in our DFT code's intrinsic atomic orbitals.", "band_edges_eV": {"HSE06": {"Si₀.₇₅Ge₀.₂₅": {"valence": 0.0, "conduction": 0.91}, "amorphous SiO₂": {"valence": -4.22, "conduction": 3.25}, "amorphous HfO₂": {"valence": -3.46, "conduction": 2.09}}, "HISS": {"Si₀.₇₅Ge₀.₂₅": {"valence": 0.0, "conduction": 1.17}, "amorphous SiO₂": {"valence": -4.74, "conduction": 3.81}, "amorphous HfO₂": {"valence": -3.91, "conduction": 2.44}}, "TASK": {"Si₀.₇₅Ge₀.₂₅": {"valence": 0.0, "conduction": 0.84}, "amorphous SiO₂": {"valence": -4.0, "conduction": 4.5}, "amorphous HfO₂": {"valence": -3.19, "conduction": 2.13}}, "r²SCAN": {"Si₀.₇₅Ge₀.₂₅": {"valence": 0.0, "conduction": 0.57}, "amorphous SiO₂": {"valence": -3.61, "conduction": 2.75}, "amorphous HfO₂": {"valence": -2.92, "conduction": 1.52}}, "G₀W₀ from HSE06, in the bulk crystal, on HSE06's scale, with no like correction to the defect's levels": {"known_error": "G₀W₀'s edges aren't shown to be better than the hybrids'. It has no vertex terms or vibrations, its gap of Si is 1.41 eV, or 26% over the 1.12 measured at room temperature, and a start from r²SCAN made seven crystals' gaps 6 to 15% narrower.", "Si₀.₇₅Ge₀.₂₅": {"valence": -0.55, "conduction": 0.63}}}, "binding_energy_eV": {"against a free H atom": {"with both in charge +1": {"HSE06": 1.68, "HISS": 1.81, "r²SCAN": 1.78}, "with both in charge 0": {"HSE06": 3.0, "HISS": 3.13, "r²SCAN": 3.01}, "at the valence edge": {"HSE06": 2.47, "HISS": 2.47, "r²SCAN": 2.71}, "at mid-gap": {"HSE06": 2.92, "HISS": 3.05, "r²SCAN": 2.99}, "at the conduction edge": {"HSE06": 3.0, "HISS": 3.13, "r²SCAN": 3.01}}, "against interstitial H, as found at one place 6.6 Å into the Si₀.₇₅Ge₀.₂₅": {"at the valence edge, where HSE06 gives that the charge +1": {"HSE06": 1.27, "r²SCAN": 1.61}, "at mid-gap, where HSE06 gives that the charge +1": {"HSE06": 2.19, "r²SCAN": 2.18}, "at the conduction edge, where HSE06 gives that the charge −1": {"HSE06": 1.9, "r²SCAN": 1.93}}}, "reaction_energy_at_mid-gap_eV": {"exchanging atoms with H₂ molecules": {"HSE06": -0.66, "HISS": -0.79, "r²SCAN": -0.66}}, "effect on the gap of Si₀.₇₅Ge₀.₂₅": {"bare, it has a deep level in the gap; with the passivant, it is neutral across the gap": ["HSE06", "HISS", "TASK", "r²SCAN"]}, "lowest_held_charges_as_the_Fermi_level_rises_through_that_gap": {"bare": {"HSE06": ["+1", "0"], "HISS": ["+1", "0"], "TASK": ["+1", "0"], "r²SCAN": ["+1", "0"]}, "passivated": {"HSE06": ["0"], "HISS": ["0"], "TASK": ["0"], "r²SCAN": ["0"]}}, "charge_transition_levels_eV": {"bare": {"+1/0": {"HSE06": 0.54, "HISS": 0.66, "TASK": 0.35, "r²SCAN": 0.3}, "0/−1": {"HSE06": 1.02, "HISS": 1.33, "TASK": 0.94, "r²SCAN": 0.79}}, "passivated": {"+2/+1, which are never the lowest together in HSE06": {"HSE06": -0.27, "HISS": -0.2, "TASK": -0.36, "r²SCAN": -0.2}, "+2/0": {"HSE06": -0.53, "HISS": -0.43, "TASK": -0.89}, "+1/0, which are never the lowest together in HSE06": {"HSE06": -0.79, "HISS": -0.65, "TASK": -1.43, "r²SCAN": -0.93}}}, "agreement_of_the_functionals": {"spread_of_the_binding_energy_at_mid-gap": "0.13 eV, or 4% of HSE06's binding energy", "all_give_the_reaction_with_the_elements_one_sign": true}, "bare_at_mid-gap_in_HSE06": [{"charge": "+1", "net_spin_moment_mu_B": 0, "atoms": [{"atom": "P290", "bonds_angstrom": {"Si84": 2.267, "Si76": 2.353, "Ge79": 2.445, "Si85": 2.556}, "bond_angles_degrees": [94.9, 106.2, 106.9, 109.0, 112.6, 125.1], "iao_charge": -0.11}, {"atom": "Si76", "bonds_angstrom": {"Si66": 2.339, "P290": 2.353, "Ge81": 2.362, "Si67": 2.384}, "bond_angles_degrees": [93.2, 100.6, 110.6, 112.0, 114.8, 125.8], "iao_charge": 0.12, "iao_charge_in_the_clean_stack": 0.04}, {"atom": "Si84", "bonds_angstrom": {"O106": 1.606, "O99": 1.646, "P290": 2.267, "Si92": 2.471}, "bond_angles_degrees": [97.9, 104.3, 106.1, 113.5, 114.1, 120.2], "iao_charge": 1.12, "iao_charge_in_the_clean_stack": -0.1}, {"atom": "Ge79", "bonds_angstrom": {"Si71": 2.37, "Si68": 2.434, "P290": 2.445, "Ge87": 2.505}, "bond_angles_degrees": [93.5, 104.3, 105.8, 112.0, 119.5, 122.0], "iao_charge": -0.01, "iao_charge_in_the_clean_stack": -0.09}, {"atom": "Hf136", "bonds_angstrom": {"O226": 1.989, "O124": 1.99, "O167": 2.018, "O288": 2.08, "O238": 2.084}, "iao_charge": 1.56, "iao_charge_in_the_clean_stack": 1.57}, {"atom": "O165", "bonds_angstrom": {"Hf148": 2.035, "Hf168": 2.172, "Hf274": 2.336}, "bond_angles_degrees": [104.6, 109.3, 114.3], "iao_charge": -0.81, "iao_charge_in_the_clean_stack": -0.81}], "new_bonds_angstrom": {"Si76–P290": 2.35, "Ge79–P290": 2.44, "Si84–O99": 1.65, "Si84–O106": 1.61, "Si84–P290": 2.27, "Si85–P290": 2.56, "O165–Hf274": 2.34}, "broken_bonds_angstrom": {"Si76–Si84": 4.1, "Ge79–Si84": 3.47, "Hf136–O165": 2.94}, "largest_move_of_a_host_atom_angstrom": {"within 5 Å": 1.91, "beyond": 0.55}, "localised_orbitals": [{"eV": 0.8, "spin": "both", "filling": 0.0, "share_on_the_near_atoms": 0.53, "largest_shares": {"Si85": 0.2, "P290": 0.1, "Si94": 0.09, "Si86": 0.07}}], "included_correction_for_periodic_images_eV": -0.07}], "passivated_in_HSE06": [{"charge": "+2", "net_spin_moment_mu_B": 0, "atoms": [{"atom": "P290", "bonds_angstrom": {"Si84": 2.229, "Si76": 2.366, "Ge79": 2.431, "Si85": 2.459}, "bond_angles_degrees": [99.4, 105.1, 106.5, 110.8, 115.0, 118.8], "iao_charge": -0.11}, {"atom": "H291", "bonds_angstrom": {"Si84": 1.493}, "iao_charge": -0.19}, {"atom": "Si76", "bonds_angstrom": {"Si66": 2.333, "Ge81": 2.363, "P290": 2.366, "Si67": 2.39}, "bond_angles_degrees": [91.5, 102.3, 110.0, 112.5, 114.7, 125.7], "iao_charge": 0.13, "iao_charge_in_the_clean_stack": 0.04}, {"atom": "Si84", "bonds_angstrom": {"H291": 1.493, "O106": 1.575, "O99": 1.604, "P290": 2.229}, "bond_angles_degrees": [102.6, 104.6, 108.1, 112.2, 113.0, 116.2], "iao_charge": 1.31, "iao_charge_in_the_clean_stack": -0.1}, {"atom": "Ge79", "bonds_angstrom": {"Si71": 2.362, "P290": 2.431, "Si68": 2.453, "Ge87": 2.499}, "bond_angles_degrees": [93.3, 103.6, 105.7, 111.3, 120.2, 123.8], "iao_charge": 0.02, "iao_charge_in_the_clean_stack": -0.09}, {"atom": "Si92", "bonds_angstrom": {"O103": 1.616, "O99": 1.632, "Si83": 2.361, "Si93": 2.44}, "bond_angles_degrees": [104.0, 106.9, 109.2, 110.1, 112.2, 114.4], "iao_charge": 1.08, "iao_charge_in_the_clean_stack": 0.57}, {"atom": "Si96", "bonds_angstrom": {"O107": 1.599, "Si88": 2.364, "Ge87": 2.407}, "bond_angles_degrees": [110.3, 120.3, 129.4], "iao_charge": 0.9, "iao_charge_in_the_clean_stack": 1.1}, {"atom": "O99", "bonds_angstrom": {"Si84": 1.604, "Si92": 1.632}, "bond_angles_degrees": [138.2], "iao_charge": -0.9, "iao_charge_in_the_clean_stack": -0.9}], "new_bonds_angstrom": {"Si76–P290": 2.37, "Ge79–P290": 2.43, "Si84–O99": 1.6, "Si84–O106": 1.58, "Si84–P290": 2.23, "Si84–H291": 1.49, "Si85–P290": 2.46, "Si92–O99": 1.63, "O165–Hf274": 2.31}, "broken_bonds_angstrom": {"Si76–Si84": 3.96, "Ge79–Si84": 3.56, "Si84–Si92": 3.02, "Si96–O99": 4.98, "Hf136–O165": 2.95}, "largest_move_of_a_host_atom_angstrom": {"within 5 Å": 3.53, "beyond": 0.68}, "localised_orbitals": [{"eV": 0.06, "spin": "both", "filling": 0.0, "share_on_the_near_atoms": 0.68, "largest_shares": {"Si96": 0.41}}], "included_correction_for_periodic_images_eV": -0.25}, {"charge": "+1", "net_spin_moment_mu_B": 1, "atoms": [{"atom": "P290", "bonds_angstrom": {"Si84": 2.235, "Si76": 2.367, "Ge79": 2.436, "Si85": 2.453}, "bond_angles_degrees": [98.3, 105.1, 108.0, 110.9, 114.6, 118.6], "iao_charge": -0.11}, {"atom": "H291", "bonds_angstrom": {"Si84": 1.477}, "iao_charge": -0.17}, {"atom": "Si96", "bonds_angstrom": {"O107": 1.647, "Si88": 2.361, "Ge87": 2.415}, "bond_angles_degrees": [104.9, 117.6, 123.7], "iao_charge": 0.58, "iao_charge_in_the_clean_stack": 1.1}, {"atom": "Si76", "bonds_angstrom": {"Si66": 2.332, "Ge81": 2.363, "P290": 2.367, "Si67": 2.392}, "bond_angles_degrees": [91.7, 102.0, 109.8, 112.5, 114.9, 125.7], "iao_charge": 0.13, "iao_charge_in_the_clean_stack": 0.04}, {"atom": "Si84", "bonds_angstrom": {"H291": 1.477, "O106": 1.584, "O99": 1.61, "P290": 2.235}, "bond_angles_degrees": [102.3, 107.2, 108.5, 111.5, 112.7, 114.4], "iao_charge": 1.29, "iao_charge_in_the_clean_stack": -0.1}, {"atom": "Ge79", "bonds_angstrom": {"Si71": 2.366, "P290": 2.436, "Si68": 2.449, "Ge87": 2.48}, "bond_angles_degrees": [92.5, 105.4, 106.2, 110.2, 119.6, 123.4], "iao_charge": 0.0, "iao_charge_in_the_clean_stack": -0.09}, {"atom": "Si92", "bonds_angstrom": {"O103": 1.623, "O99": 1.637, "Si83": 2.358, "Si93": 2.445}, "bond_angles_degrees": [103.5, 107.5, 109.7, 111.2, 111.3, 113.5], "iao_charge": 1.07, "iao_charge_in_the_clean_stack": 0.57}, {"atom": "O99", "bonds_angstrom": {"Si84": 1.61, "Si92": 1.637}, "bond_angles_degrees": [133.1], "iao_charge": -0.9, "iao_charge_in_the_clean_stack": -0.9}], "new_bonds_angstrom": {"Si76–P290": 2.37, "Ge79–P290": 2.44, "Si84–O99": 1.61, "Si84–O106": 1.58, "Si84–P290": 2.23, "Si84–H291": 1.48, "Si85–P290": 2.45, "Si92–O99": 1.64, "O165–Hf274": 2.32}, "broken_bonds_angstrom": {"Si76–Si84": 3.96, "Ge79–Si84": 3.53, "Si84–Si92": 2.98, "Si96–O99": 5.4, "Hf136–O165": 2.95}, "largest_move_of_a_host_atom_angstrom": {"within 5 Å": 3.61, "beyond": 0.65}, "hirshfeld_spins": {"Si96": 0.49}, "hyperfine_couplings_MHz": [{"atom": "Si96", "isotope": "Si-29", "isotropic": -398.3, "principal_values": [-515.0, -342.1, -337.7]}, {"atom": "Si88", "isotope": "Si-29", "isotropic": -48.7, "principal_values": [-58.1, -45.8, -42.1]}, {"atom": "O107", "isotope": "O-17", "isotropic": -13.6, "principal_values": [-33.6, -4.0, -3.3]}, {"atom": "Ge87", "isotope": "Ge-73", "isotropic": -28.0, "principal_values": [-30.6, -27.4, -26.0]}], "localised_orbitals": [{"eV": 0.82, "spin": "down", "filling": 0.0, "largest_shares": {"Si96": 0.28, "Si88": 0.07, "Ge79": 0.05, "Ge87": 0.04}}], "included_correction_for_periodic_images_eV": -0.08}, {"charge": "0", "net_spin_moment_mu_B": 0, "atoms": [{"atom": "P290", "bonds_angstrom": {"Si84": 2.251, "Si76": 2.259, "Ge79": 2.351}, "bond_angles_degrees": [97.5, 112.6, 127.4], "iao_charge": -0.33}, {"atom": "H291", "bonds_angstrom": {"Si85": 1.481}, "iao_charge": -0.08}, {"atom": "Si76", "bonds_angstrom": {"P290": 2.259, "Si67": 2.337, "Si66": 2.343, "Ge81": 2.353}, "bond_angles_degrees": [91.3, 103.4, 107.6, 113.8, 115.4, 124.4], "iao_charge": 0.13, "iao_charge_in_the_clean_stack": 0.04}, {"atom": "Si84", "bonds_angstrom": {"O106": 1.623, "O99": 1.65, "P290": 2.251, "Si92": 2.422}, "bond_angles_degrees": [101.8, 101.8, 102.3, 115.2, 117.5, 118.1], "iao_charge": 1.11, "iao_charge_in_the_clean_stack": -0.1}, {"atom": "Ge79", "bonds_angstrom": {"P290": 2.351, "Si71": 2.368, "Si68": 2.387, "Ge87": 2.496}, "bond_angles_degrees": [91.2, 107.1, 109.2, 113.0, 116.0, 119.5], "iao_charge": 0.0, "iao_charge_in_the_clean_stack": -0.09}, {"atom": "Hf136", "bonds_angstrom": {"O124": 1.99, "O226": 1.99, "O167": 2.018, "O288": 2.08, "O238": 2.083}, "iao_charge": 1.56, "iao_charge_in_the_clean_stack": 1.57}, {"atom": "O165", "bonds_angstrom": {"Hf148": 2.034, "Hf168": 2.17, "Hf274": 2.347}, "bond_angles_degrees": [104.4, 109.1, 114.4], "iao_charge": -0.81, "iao_charge_in_the_clean_stack": -0.81}], "new_bonds_angstrom": {"Si76–P290": 2.26, "Ge79–P290": 2.35, "Si84–O99": 1.65, "Si84–O106": 1.62, "Si84–P290": 2.25, "Si85–H291": 1.48, "O165–Hf274": 2.35}, "broken_bonds_angstrom": {"Si76–Si84": 4.04, "Ge79–Si84": 3.46, "Hf136–O165": 2.94}, "largest_move_of_a_host_atom_angstrom": {"within 5 Å": 1.82, "beyond": 0.55}, "included_correction_for_periodic_images_eV": 0.0, "near_atoms_angstrom": {"P290": [-0.81, 0.82, -0.75], "H291": [0.81, -0.82, 0.75], "Si85": [1.5, -1.46, -0.39], "Si84": [-0.68, 1.52, 1.38], "O99": [0.94, 1.79, 1.55], "O106": [-0.96, 0.43, 2.55], "Si76": [-2.64, 0.05, -1.83], "Si77": [0.04, -2.71, -1.72], "Ge80": [2.71, 0.04, -1.78], "Ge79": [0.1, 2.73, -1.76], "Si66": [-1.33, -1.37, -3.15], "O220": [0.7, -1.53, 3.36], "Si71": [1.41, 1.41, -3.22], "Si160": [-0.51, -0.52, 3.79], "Si94": [3.14, -2.57, 0.88], "Si92": [-2.16, 3.44, 1.39], "Ge81": [-4.08, -1.3, -0.55], "Ge87": [1.36, 4.17, -0.16], "O105": [2.41, -3.14, 2.24], "O97": [4.23, -1.41, 1.37], "Si251": [2.02, -2.45, 3.65], "Si67": [-4.1, 1.39, -3.06], "Si68": [-1.29, 4.11, -3.13], "Hf274": [-1.17, -3.01, 11.72], "O238": [-2.03, 0.79, 12.23], "Hf168": [0.72, -0.44, 13.56], "O165": [-0.73, -2.04, 13.81], "O124": [-3.88, 1.65, 13.77], "Hf136": [-2.5, 0.27, 14.19], "O167": [-3.46, -1.5, 14.03], "O288": [-0.58, 0.97, 14.56], "Hf148": [-0.08, -3.58, 14.96], "O226": [-2.79, -0.23, 16.09]}}], "hydrogen's_vibrations_in_r²SCAN": {"charge": "0", "stretches_with_only_that_bond's_atoms_moving_per_cm": [{"bond": "Si85–H291", "length_angstrom": 1.482, "with_H": {"harmonic": 2223, "anharmonic_fundamental": 2159}, "with_D": {"harmonic": 1599, "anharmonic_fundamental": 1566}}], "harmonic_modes_of_its_H_with_all_other_atoms_held_per_cm": [534, 698, 2189], "their_zero_point_energy_eV": {"H": 0.212, "D": 0.15}}, "higher_forms_with_the_passivant": {"charge +2": {"HSE06": [{"eV_higher": 0.15, "net_spin_moment_mu_B": 0, "new_bonds_angstrom": {"Si76–P290": 2.36, "Ge79–P290": 2.41, "Si84–O99": 1.67, "Si84–O106": 1.6, "Si84–P290": 2.28, "Si85–P290": 2.59, "Si96–H291": 1.48, "O165–Hf274": 2.31}, "broken_bonds_angstrom": {"Si76–Si84": 4.16, "Ge79–Si84": 3.49, "Ge87–Si96": 3.49, "Hf136–O165": 2.95}}], "r²SCAN": [{"eV_higher": 0.12, "net_spin_moment_mu_B": 0, "new_bonds_angstrom": {"Si76–P290": 2.35, "Ge79–P290": 2.43, "Si84–O99": 1.66, "Si84–O106": 1.6, "Si84–P290": 2.28, "Si96–H291": 1.48, "O165–Hf274": 2.31}, "broken_bonds_angstrom": {"Si76–Si84": 4.12, "Ge79–Si84": 3.53, "Ge87–Si96": 3.37, "Hf136–O165": 2.94}}, {"eV_higher": 0.76, "net_spin_moment_mu_B": 0, "new_bonds_angstrom": {"Si76–P290": 2.35, "Ge79–P290": 2.43, "Si84–O99": 1.85, "Si84–O106": 1.6, "Si84–P290": 2.23, "O99–H291": 0.97, "O165–Hf274": 2.3}, "broken_bonds_angstrom": {"Si76–Si84": 3.99, "Ge79–Si84": 3.49, "Hf136–O165": 2.95}}, {"eV_higher": 0.8, "net_spin_moment_mu_B": 0, "new_bonds_angstrom": {"Si76–P290": 2.33, "Ge79–P290": 2.43, "Si84–O99": 1.63, "Si84–O106": 1.78, "Si84–P290": 2.22, "O106–H291": 1.0, "O165–Hf274": 2.29}, "broken_bonds_angstrom": {"Si76–Si84": 4.04, "Ge79–Si84": 3.4, "Hf136–O165": 2.95}}, {"eV_higher": 1.28, "net_spin_moment_mu_B": 0, "new_bonds_angstrom": {"Si82–H291": 1.59, "Si84–P290": 2.32, "Si85–P290": 2.38, "Si90–H291": 1.61, "O99–P290": 1.57, "O106–P290": 1.57}, "broken_bonds_angstrom": {"Si82–Si90": 2.94}}, {"eV_higher": 1.36, "net_spin_moment_mu_B": 0, "new_bonds_angstrom": {"Ge81–H291": 1.64, "Si84–P290": 2.33, "Si85–P290": 2.37, "Si90–H291": 1.56, "O99–P290": 1.57, "O106–P290": 1.57}, "broken_bonds_angstrom": {"Ge81–Si90": 2.99}}, {"eV_higher": 1.61, "net_spin_moment_mu_B": 0, "new_bonds_angstrom": {"Si84–P290": 2.33, "Si85–P290": 2.36, "O99–P290": 1.57, "O101–H291": 0.98, "O106–P290": 1.62}}]}, "charge +1": {"r²SCAN": [{"eV_higher": 0.94, "net_spin_moment_mu_B": 1, "new_bonds_angstrom": {"Si76–P290": 2.27, "Ge79–P290": 2.39, "Si84–O99": 1.86, "Si84–O106": 1.61, "Si84–P290": 2.23, "O99–H291": 1.02, "O165–Hf274": 2.31}, "broken_bonds_angstrom": {"Si76–Si84": 4.03, "Ge79–Si84": 3.46, "Hf136–O165": 2.95}}, {"eV_higher": 1.08, "net_spin_moment_mu_B": 1, "new_bonds_angstrom": {"Si76–P290": 2.29, "Ge79–P290": 2.4, "Si84–O99": 1.64, "Si84–O106": 1.8, "Si84–P290": 2.21, "O106–H291": 1.0, "O165–Hf274": 2.3}, "broken_bonds_angstrom": {"Si76–Si84": 4.02, "Ge79–Si84": 3.38, "Hf136–O165": 2.96}}, {"eV_higher": 1.35, "net_spin_moment_mu_B": 1, "new_bonds_angstrom": {"Si84–P290": 2.29, "O99–P290": 1.56, "O106–P290": 1.56, "P290–H291": 1.43}}, {"eV_higher": 1.82, "net_spin_moment_mu_B": 1, "new_bonds_angstrom": {"Si85–P290": 2.3, "O99–P290": 1.56, "O106–P290": 1.57, "P290–H291": 1.46}}, {"eV_higher": 1.94, "net_spin_moment_mu_B": 1, "new_bonds_angstrom": {"Si82–H291": 1.72, "Si84–P290": 2.32, "Si85–P290": 2.38, "Si90–H291": 1.54, "O99–P290": 1.57, "O106–P290": 1.58}, "broken_bonds_angstrom": {"Si82–Si90": 3.07}}, {"eV_higher": 2.28, "net_spin_moment_mu_B": 1, "new_bonds_angstrom": {"Si84–P290": 2.32, "Si85–P290": 2.36, "O99–P290": 1.58, "O101–H291": 0.99, "O106–P290": 1.64}}]}, "charge 0": {"r²SCAN": [{"eV_higher": 1.06, "net_spin_moment_mu_B": 0, "new_bonds_angstrom": {"Si76–P290": 2.35, "Ge79–P290": 2.43, "Si84–O99": 1.62, "Si84–O106": 1.62, "Si84–P290": 2.31, "Si96–H291": 1.52, "O165–Hf274": 2.33}, "broken_bonds_angstrom": {"Si76–Si84": 4.07, "Ge79–Si84": 3.6, "Hf136–O165": 2.95}}, {"eV_higher": 1.11, "net_spin_moment_mu_B": 0, "new_bonds_angstrom": {"Si76–P290": 2.37, "Ge79–P290": 2.45, "Si84–O99": 1.61, "Si84–O106": 1.59, "Si84–P290": 2.23, "Si84–H291": 1.48, "Si85–P290": 2.47, "Si92–O99": 1.64, "O165–Hf274": 2.31}, "broken_bonds_angstrom": {"Si76–Si84": 3.97, "Ge79–Si84": 3.53, "Si84–Si92": 2.99, "Si96–O99": 5.47, "Hf136–O165": 2.94}}, {"eV_higher": 1.69, "net_spin_moment_mu_B": 0, "new_bonds_angstrom": {"Si84–P290": 2.33, "Si85–H291": 1.48, "O99–P290": 1.64, "O106–P290": 1.6}}, {"eV_higher": 1.73, "net_spin_moment_mu_B": 0, "new_bonds_angstrom": {"Si84–P290": 2.29, "Si85–P290": 2.33, "O99–P290": 1.77, "O106–P290": 1.63, "P290–H291": 1.46}}, {"eV_higher": 1.97, "net_spin_moment_mu_B": 0, "new_bonds_angstrom": {"Si84–P290": 2.33, "Si85–P290": 2.36, "Si85–H291": 1.54, "O99–P290": 1.58, "O106–P290": 1.59}, "broken_bonds_angstrom": {"Ge80–Si85": 2.75}}, {"eV_higher": 2.03, "net_spin_moment_mu_B": 0, "new_bonds_angstrom": {"Si84–P290": 2.34, "Si84–H291": 1.53, "Si85–P290": 2.36, "O99–P290": 1.58, "O106–P290": 1.58}}, {"eV_higher": 2.09, "net_spin_moment_mu_B": 0, "new_bonds_angstrom": {"Si84–P290": 2.3, "Si85–P290": 2.26, "O99–P290": 1.66, "O106–H291": 0.96}}, {"eV_higher": 2.42, "net_spin_moment_mu_B": 0, "new_bonds_angstrom": {"Si84–P290": 2.32, "Si85–H291": 1.52, "O99–P290": 1.63, "O106–P290": 1.63}}, {"eV_higher": 2.52, "net_spin_moment_mu_B": 0, "new_bonds_angstrom": {"Si76–P290": 2.28, "Ge79–P290": 2.38, "Si84–O99": 1.64, "Si84–O106": 1.82, "Si84–P290": 2.22, "O106–H291": 1.0, "O165–Hf274": 2.31}, "broken_bonds_angstrom": {"Si76–Si84": 3.99, "Ge79–Si84": 3.36, "Hf136–O165": 2.95}}, {"eV_higher": 2.59, "net_spin_moment_mu_B": 0, "new_bonds_angstrom": {"Si84–P290": 2.32, "Si85–P290": 2.36, "Si90–H291": 1.72, "O99–P290": 1.6, "O106–P290": 1.59}}]}}, "run_times": ["r²SCAN relaxation in our DFT code, 44 runs (289 to 290 atoms): 197 to 1,301 s each on 16 vCPUs (AMD EPYC, AMD EPYC 9755, Intel Xeon, Intel Xeon 6975P-C, Intel Xeon Platinum 8259CL).", "search of the defect's forms with the learned potential PET-MAD, 7 runs (289 to 290 atoms): 302 to 881 s each on 16 vCPUs (AMD EPYC).", "r²SCAN single point with a search for lower states in our DFT code, 12 runs (289 to 290 atoms): 238 to 1,687 s each on 32 vCPUs (AMD EPYC, Intel Xeon).", "r²SCAN rough single points on the proposed forms in our DFT code, 20 runs (289 to 290 atoms): 152 to 673 s each on 16 vCPUs (AMD EPYC, AMD EPYC 9755, Intel Xeon).", "r²SCAN relaxation in our DFT code, 19 runs (289 to 290 atoms): 245 to 2,242 s each on 32 vCPUs (AMD EPYC, Intel Xeon).", "relaxations with a learned potential, and not DFT, 23 runs (289 to 290 atoms): 5 to 31 s each on one shared H100.", "r²SCAN relaxation in our DFT code, 45 runs (289 to 290 atoms): 11 to 46 s each on one H100.", "r²SCAN single point with a search for lower states in our DFT code, 11 runs (289 to 290 atoms): 20 to 58 s each on one H100.", "HSE06 relaxation in our DFT code, 4 runs (289 atoms): 534 to 1,141 s each on 32 vCPUs (AMD EPYC, Intel Xeon).", "HSE06 single point with a search for lower states in our DFT code, 3 runs (289 to 290 atoms): 76 to 87 s each on one H200.", "HSE06 single point with a search for lower states in our DFT code, 7 runs (289 to 290 atoms): 73 to 91 s each on one H100.", "HISS single point with a search for lower states in our DFT code, 7 runs (289 to 290 atoms): 99 to 105 s each on one H100.", "TASK single point with a search for lower states in our DFT code, 6 runs (289 to 290 atoms): 22 to 58 s each on one H100.", "TASK single point with a search for lower states in our DFT code (289 atoms): 222 s on 32 vCPUs (AMD EPYC).", "HSE06 relaxation in our DFT code, 6 runs (290 atoms): 27 to 46 s each on one H100.", "r²SCAN displacements of hydrogen in our DFT code (290 atoms): 869 s on 16 vCPUs (Intel Xeon).", "HSE06 relaxation in our DFT code, 3 runs (290 atoms): 25 to 29 s each on one H200."]}